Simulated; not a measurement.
{"formula": "KSrNb2O6F", "space_group": "Immm", "property": "lattice thermal conductivity", "of": {"temperature_K": 300}, "method": {"name": "the phonons' Boltzmann equation with three-phonon, four-phonon and isotope scattering, and wave-like tunnelling between branches, on forces from r²SCAN", "program": "The DFT code, phono3py 4.13 and FourPhonon 1.3, with our own scripts for the force constants", "known_error": "In our test of r²SCAN near 300 K on 7 crystals with such strongly damped phonons, it was typically a factor of 1.4 from the measured value, and mostly too low."}, "notes": ["The conductivity is a mean over directions, for the perfect lattice as it is at 0 K, whether or not that survives to this temperature.", "The force constants were fitted to the forces in 64 randomly displaced supercells, with Born charges found by perturbation theory with r²SCAN.", "The strongest bonds set the cubic forces' share, which says little of a loosely held atom.", "The carriers' medians are weighted by the heat that each mode carries, and that of the free path needn't be the product of the other two. These medians follow whichever modes still carry the heat, so more scattering can raise them.", "The carriers' speed along a direction is only its part that way, and the figures that name no direction are of the mean.", "Branches are counted from the lowest at each wavevector.", "The phonons' mesh has 270 wavevectors, and a listed mode's share of the heat is that of all its equivalent wavevectors together. The modes nearest Γ also stand for the longer waves that the mesh misses, so their shares, and those of the lowest frequencies, depend on the mesh.", "Tunnelling between branches is in the conductivity, and is left out of the shares of the heat and of the medians.", "An element's sites are numbered in the order in which the structure lists them.", "Wavevectors q are in the reciprocal axes of the conventional cell.", "The remaining notes are on the crystal's structure and ground state.", "The gap in r²SCAN is typically 20 to 30% too narrow, by our tests."], "caution": "Some of these results are doubtful; see the notes after them.", "values": {"conductivity_W_per_m_K": 2.9, "conductivity_by_axis_W_per_m_K": {"a": 3.8, "b": 3.5, "c": 1.2}, "isotopically_pure_conductivity_W_per_m_K": 2.9, "conductivity_in_100_nm_grains_W_per_m_K": 2.5, "conductivity_by_axis_within_one_100_nm_grain_W_per_m_K": {"a": 3.5, "b": 3.1, "c": 0.95}, "frequency_below_which_heat_is_carried_in_100_nm_grains_cm-1": {"50%": 108, "90%": 346}, "percent_of_heat_by_the_lowest_three_branches_in_100_nm_grains": 42, "lattice_thermal_diffusivity_mm2_per_s": 1.3, "isochoric_heat_capacity_MJ_per_m3_K": 2.19, "heat_carriers": {"median_free_path_nm": 5.6, "median_speed_km_per_s": 3.0, "median_lifetime_ps": 2.4, "percent_of_heat_capacity_that_carries_half_the_heat": 2.2}, "heat_carriers_along_the_best_direction": {"median_speed_km_per_s": 2.7, "median_lifetime_ps": 1.5, "percent_of_heat_capacity_that_carries_half_the_heat": 1.9}, "heat_carriers_along_the_worst_direction": {"median_speed_km_per_s": 1.6, "median_lifetime_ps": 9.9, "percent_of_heat_capacity_that_carries_half_the_heat": 0.08}, "frequency_below_which_heat_is_carried_cm-1": {"50%": 79, "90%": 331}, "percent_of_heat_by_frequency_cm-1": {"0 to 100": 55, "100 to 200": 17, "200 to 300": 10, "300 to 400": 11, "400 to 500": 1, "500 to 600": 0, "over 600": 5}, "percent_of_heat_by_branch": {"1": 19, "2": 17, "3": 13, "4": 2, "5": 1, "6": 1, "7 to 66": 46}, "modes_that_carry_the_most_heat": [{"branch": 1, "at": "q = (0, 0, 1/3)", "equivalent_wavevectors": 2, "frequency_cm-1": 8, "speed_km_per_s": 1.6, "lifetime_ps": 300, "percent_of_heat": 2.9}, {"branch": 1, "at": "q = (1/9, 0, 0)", "equivalent_wavevectors": 2, "frequency_cm-1": 24, "speed_km_per_s": 3.4, "lifetime_ps": 24, "percent_of_heat": 2.6}, {"branch": 3, "at": "q = (0, 1/5, 0)", "equivalent_wavevectors": 2, "frequency_cm-1": 60, "speed_km_per_s": 6.0, "lifetime_ps": 7.9, "percent_of_heat": 2.5}, {"branch": 3, "at": "q = (0, 0, 1/3)", "equivalent_wavevectors": 2, "frequency_cm-1": 21, "speed_km_per_s": 4.2, "lifetime_ps": 32, "percent_of_heat": 2.1}, {"branch": 3, "at": "q = (0, 1/5, 1/3)", "equivalent_wavevectors": 4, "frequency_cm-1": 63, "speed_km_per_s": 5.3, "lifetime_ps": 5.3, "percent_of_heat": 2.1}, {"branch": 2, "at": "q = (0, 1/5, 1/3)", "equivalent_wavevectors": 4, "frequency_cm-1": 33, "speed_km_per_s": 3.0, "lifetime_ps": 16, "percent_of_heat": 2.0}, {"branch": 2, "at": "q = (1/9, 1/5, 1/3)", "equivalent_wavevectors": 8, "frequency_cm-1": 55, "speed_km_per_s": 3.5, "lifetime_ps": 6.3, "percent_of_heat": 1.9}, {"branch": 1, "at": "q = (1/9, 0, 1/3)", "equivalent_wavevectors": 4, "frequency_cm-1": 28, "speed_km_per_s": 2.8, "lifetime_ps": 16, "percent_of_heat": 1.9}], "heat_capacity_weighted_anharmonic_linewidth_percent_of_frequency": 4.5, "cubic_forces_at_classical_thermal_displacements_percent_of_harmonic": 15, "four_phonon_percent_of_heat_carrying_phonons_scattering": 14, "tunnelling_percent_of_conductivity": 21}, "structure": {"cell": {"a": 3.861, "b": 7.682, "c": 22.413}, "sites": [["K", "4i", 0, 0, 0.2351], ["Sr", "2a", 0, 0, 0], ["Sr", "2d", 0.5, 0, 0.5], ["Nb", "8l", 0, 0.2529, 0.3929], ["O", "4i", 0, 0, 0.4091], ["O", "4j", 0.5, 0, 0.0794], ["O", "8l", 0, 0.248, 0.0847], ["O", "8l", 0, 0.2743, 0.3146], ["F", "4h", 0, 0.2321, 0.5]], "relaxed_in": "r²SCAN", "starting_structure": "a measured one from the Crystallography Open Database"}, "ground_state": {"method": "r²SCAN", "program": "dft", "energy_above_hull_meV_per_atom": 1, "magnetic_order": "none"}, "notes_on_the_results": {"notes": ["The conductivity would be 16% higher without four-phonon scattering, and unchanged in the relaxation-time approximation.", "Our own correction for the longest sound waves, which phono3py's mesh samples poorly, gives 8% of the conductivity.", "The grains' walls are taken to scatter every phonon. The conductivity in grains includes 0.62 W/(m K) of tunnelling, which was calculated again with the walls' scattering added to the modes' widths. The values by axis within one grain include tunnelling.", "Tunnelling isn't calculated again for the mean values without four-phonon scattering and with one isotope of each element, but is held at 0.62 W/(m K).", "By the fitted force constants, the lowest optical mode at Γ is 72 cm⁻¹, with 42% of its kinetic energy on O (19% on O1 and 18% on O4), 37% on K and 15% on F; and the lowest mode of the waves that double the cell, at the zone-boundary point q = (0, 0, 1), is 17 cm⁻¹, moving the atoms mostly along a, with 43% of its kinetic energy on Nb, 24% on O and 22% on Sr (12% on Sr1). Under 40 cm⁻¹ the fit can be off by tens of cm⁻¹, and can hide a weak instability. A mode can be low because its atoms are heavy, so these shares needn't show which atom is held most loosely.", "At 300 K its phonons are strongly damped. Heat then also shifts their frequencies, which is left out, and can change the value by a third or more.", "A separate calculation of its harmonic spectrum, by frozen waves, found no imaginary mode at its own wavevectors."]}, "run_times": {"this_property": ["Drawing of randomly displaced supercells: 2 s on 4 vCPUs (AMD EPYC).", "r²SCAN single point, 52 runs: from 6 s (66 atoms, 4 k-points) to 25 s (110 atoms, 6 k-points) on 16 vCPUs (AMD EPYC), summing to 10 min.", "r²SCAN single point, 16 runs (88 atoms, 2 k-points): 22 to 27 s each on 4 vCPUs (AMD EPYC), summing to 6.6 min.", "r²SCAN DFPT permittivity and Born charges with their ground state (22 atoms, 36 k-points, further k-points of its own for the field's response): 22 s on 16 vCPUs (AMD EPYC).", "phono3py and FourPhonon, phonon Boltzmann transport with three-phonon scattering and randomly sampled four-phonon processes, after a fit of force constants to given forces (22 atoms, 270 three-phonon q-points): 3.9 min on 16 vCPUs (AMD EPYC).", "Together these used 4.3 vCPU-hours."]}}